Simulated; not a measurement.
{"formula": "Ag3Sb3O6(PO4)2", "space_group": "P2_1/c", "property": "Mössbauer parameters", "of": {"nucleus": "121Sb"}, "method": {"name": "r²SCAN", "program": "dft", "known_error": "In our tests its isomer shifts missed 16 measured ones by 0.5 mm/s on average, and its quadrupole couplings missed 83 measured ones of various elements, three of them Sb's, by 10% in the median."}, "notes": ["The parameters are for atoms at rest. Velocities are for the γ ray of 37.13 keV. The coupling is eQVzz, for the ground level's tabulated quadrupole moment Q of −543 mb (Stone, IAEA, INDC(NDS)-0833, 2021). A site's number counts its element's sites in the structure's order.", "The isomer shift is against InSb, from the density at the nucleus by a straight line that is fitted to the measured shifts of 16 sites. In our tests that line put InSb itself at +0.47 mm/s, and not at zero. How well it ranks similar crystals hasn't been tested.", "Spin–orbit coupling is left out, which can move the gradients at and beside Sb. In our tests it moved some heavy elements' by next to nothing, and Bi's in Bi₂Se₃ by over half.", "The remaining notes are on the crystal's structure and ground state.", "r²SCAN puts Cu's and Ag's filled d levels too high, so such a compound's gap is typically 0.8 to 1.5 eV too narrow, and can close."], "structure": {"cell": {"a": 6.328, "b": 7.31, "c": 12.485, "beta": 108.57}, "sites": [["Ag", "2a", 0, 0, 0], ["Ag", "4e", 0.4526, 0.2016, 0.0584], ["Sb", "2c", 0, 0, 0.5], ["Sb", "4e", 0.0248, 0.2361, 0.2531], ["P", "4e", 0.418, 0.7249, 0.1668], ["O", "4e", 0.0371, 0.705, 0.9063], ["O", "4e", 0.072, 0.0104, 0.8021], ["O", "4e", 0.1182, 0.1759, 0.416], ["O", "4e", 0.2995, 0.7305, 0.7558], ["O", "4e", 0.3163, 0.5436, 0.1048], ["O", "4e", 0.3403, 0.1821, 0.26], ["O", "4e", 0.3986, 0.6201, 0.5854]], "relaxed_in": "r²SCAN", "starting_structure": "a guess, made by putting other elements into another crystal's structure, and relaxing or resizing it with learned potentials"}, "values": {"sites": {"Sb1": {"isomer_shift_mm_per_s": 8.6, "quadrupole_coupling_mm_per_s": -6.67, "Vzz_1e21_V_per_m2": 15.2, "asymmetry": 0.34, "Vzz_axis": "towards a neighbouring O"}, "Sb2": {"isomer_shift_mm_per_s": 8.79, "quadrupole_coupling_mm_per_s": -6.17, "Vzz_1e21_V_per_m2": 14.1, "asymmetry": 0.37, "Vzz_axis": "towards a neighbouring O"}}, "mean_isomer_shift_mm_per_s": 8.72}, "ground_state": {"method": "r²SCAN", "program": "dft", "energy_above_hull_meV_per_atom": 0, "magnetic_order": "none"}, "notes_on_the_results": {"notes": ["By Löwdin's projections, Sb1's valence shell holds 0.97 s and 1.74 p electrons, of which the p orbital along the axis of Vzz holds 0.57 electrons, and the two across it 0.58 each on average; Sb2's valence shell holds 0.96 s and 1.72 p electrons, of which the p orbital along the axis of Vzz holds 0.57 electrons, and the two across it 0.58 each on average. These counts move charge from anions to cations, so they compare only between sites with like neighbours, and to about 0.03 electron. In our tests an imbalance of under 0.2 electron followed the gradient poorly. In a few test crystals an s electron was worth about −19 mm/s of shift, and a p electron +1."]}, "run_times": {"this_property": ["r²SCAN single point with electric field gradients (44 atoms, 72 k-points): 21 s on 16 vCPUs (AMD EPYC).", "r²SCAN single point (44 atoms, 72 k-points): 30 s on 16 vCPUs (AMD EPYC).", "Together these used 14 vCPU-minutes."]}}